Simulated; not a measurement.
{"formula": "NaTl4Np3O12", "space_group": "I4/mmm", "property": "relaxed structure and formation energy", "method": {"name": "r²SCAN+U (U = 1 eV on Np)", "program": "dft", "known_error": "On 18 oxides and halides of Np and Pu in our tests, each left out of the fit of its elements' energies, it missed measured formation enthalpies by 0.04 eV per atom on average, but, partly against estimated enthalpies, it put some halides 0.05 to 0.27 too low."}, "notes": ["A learned potential took the relaxation's first steps, and DFT finished it. No distortion of lower symmetry was looked for, except any that an order of spins or orbitals brings, so the crystal may be unstable against one.", "The values with spin–orbit coupling rest on a further run, with no atom moved and the spins started along c. All the others leave it out.", "The hull is built from a list of measured and predicted phases of these elements, in the same method. Most of those were relaxed by a learned potential and then loosely by DFT, which in a few left the potential's cell as it was.", "The energies of the metals with a U, and of O₂, F₂ and Cl₂, each have a shift that is fitted to measured formation enthalpies.", "A label such as Np1 counts that element's sites, in the structure's order.", "The formation energy is relative to bcc Na, hcp Tl, Np's fitted energy and O₂'s fitted energy.", "The moments on neptunium are the spins alone, without the orbital moment, which opposes the spin and is usually as large or larger. The real moments on neptunium, and their order, may be quite different, or they may vanish.", "Neptunium has no stable isotope, so this crystal is radioactive.", "The formation energy isn't corrected for spin–orbit coupling.", "In our tests on NpO₂ and PuO₂, the gap in r²SCAN+U was 0.9 to 1.4 eV too narrow (against the measured gaps in McCleskey et al., J. Appl. Phys. 113, 013515, 2013).", "With spin–orbit coupling a gap in r²SCAN+U is usually too narrow, so it needn't be nearer the real one than the gap without.", "r²SCAN+U can choose the wrong magnetic order, or give one to a crystal that really has none.", "With a U, an order of the f orbitals can distort a crystal far more than it really does."], "caution": "Some of these results are doubtful; see the notes after them.", "values": {"formation_energy_eV_per_atom": -2.214, "energy_above_hull_meV_per_atom": 23, "band_gap_eV": 1.11, "density_g_per_cm3": 8.93, "volume_Å3_per_atom": 16.21, "magnetic_order": "antiferromagnetic", "kind_of_order_is_decided_in_this_method": true, "net_moment_μB_per_formula_unit": 0.0, "band_gap_with_spin_orbit_eV": 0.75, "dimensions_of_bonding": 3, "is_polar": false, "nearest_neighbours_Å": {"Np–O": 1.86, "Na–O": 2.46, "Tl–O": 3.06}, "neighbours": {"Na": "6 O at 2.46 Å [NaO₆ octahedron]", "Tl": "12 O (6 at 3.06, 4 at 3.07 and 2 at 3.08 Å) [TlO₁₂ cuboctahedron]", "Np1": "6 O (2 at 1.86 and 4 at 2.10 Å, the nearest two 180° apart) [NpO₆ octahedron, uneven bonds]", "Np2": "6 O (2 at 1.87, 2 at 2.16 and 2 at 2.23 Å, the nearest two 180° apart) [NpO₆ octahedron, uneven bonds]", "O1 and O4": "2 Np at 2.10 to 2.23 Å (180° apart) and 4 Tl at 3.06 Å", "O2 and O3": "1 Np at 1.86 to 1.87 Å, 1 Na at 2.46 Å and 4 Tl at 3.07 to 3.08 Å"}, "shortest_distances_of_other_pairs_Å": {"Na–Tl": 3.75, "Tl–Np": 3.75}, "lowest_mixture_of_other_formulas": [{"formula": "Tl2NpO4", "space_group": "I4/mmm", "share_of_atoms": 0.525, "formation_energy_eV_per_atom": -2.077, "structure_is_by_analogy": true}, {"formula": "Na2Np2O7", "space_group": "C2/m", "share_of_atoms": 0.275, "formation_energy_eV_per_atom": -2.768, "structure_is_by_analogy": true}, {"formula": "Tl2Np2O7", "space_group": "Imma", "share_of_atoms": 0.138, "formation_energy_eV_per_atom": -2.406, "structure_is_by_analogy": true}, {"formula": "Tl2O3", "space_group": "Ia-3", "share_of_atoms": 0.062, "formation_energy_eV_per_atom": -0.872, "structure_is_from": "the Materials Project"}], "energy_above_that_mixture_meV_per_atom": 23}, "structure": {"cell": {"a": 8.659, "c": 8.648}, "sites": [["Na", "2a", 0, 0, 0], ["Tl", "8f", 0.25, 0.25, 0.25], ["Np", "2b", 0, 0, 0.5], ["Np", "4c", 0, 0.5, 0], ["O", "4d", 0, 0.5, 0.25], ["O", "4e", 0, 0, 0.2844], ["O", "8i", 0.2844, 0, 0], ["O", "8j", 0.2572, 0.5, 0]], "relaxed_in": "r²SCAN+U (U = 1 eV on Np)", "before_relaxation": {"source": "a calculated one from the Alexandria database", "space_group": "Im-3m", "cell": {"a": 8.729}, "sites": [["Na", "2a", 0, 0, 0], ["Tl", "8c", 0.25, 0.25, 0.25], ["Np", "6b", 0, 0.5, 0.5], ["O", "12d", 0.25, 0, 0.5], ["O", "12e", 0.2836, 0, 0]]}}, "notes_on_the_results": {"notes": ["The crystal's relaxation began in space group Im-3m with 20 atoms in the primitive cell, and didn't keep that symmetry.", "Through its 6 O, Na shares faces with 8 Tl, and corners with 6 Np. Through its 12 O, Tl shares faces with 2 Na, 6 Tl and 6 Np, and corners with 12 Tl. Through its 6 O, each Np shares faces with 8 Tl, and corners with 2 Na and 4 Np (Np–O–Np 180°).", "No other structure of this formula was found to lie lower.", "The starting structure's symmetry leaves electrons in a partly filled degenerate level, so strains that split it were tried too, and led to this state.", "Spin–orbit coupling, which the search of orders leaves out, splits an f shell's levels by itself, so the real crystal may gain nothing by distorting.", "Occupations of the f shells' natural orbitals, out of 1 for each spin, with U = 1 eV on Np: Np1, 0.53, 0.32, 0.31, 0.23 × 2, 0.17, 0.01 in both spins; Np2, majority 0.99, 0.54, 0.29, 0.26, 0.16 × 2, 0.08 and minority 0.46, 0.22, 0.21, 0.13 × 2, 0.08, 0.01. These 5f orbitals are found without spin–orbit coupling, which would mix them, so the real states are combinations of them.", "The electrons with a U may settle in several states, and this is the lowest that a search found in this cell. The orbitals with a U have less symmetry than the starting structure, and the atoms were free to follow.", "Whether the band gap is direct is left open, since the calculated cell is nearly 4 copies of a smaller one, whose bands it folds together."]}, "run_times": {"relaxation_and_ground_state": ["The learned potential PET-OMat, first guess at the structure, which DFT may not use (20 atoms): 7 s on 4 vCPUs (Intel Xeon).", "r²SCAN+U single point, 27 runs (20 atoms): from 24 s (5×5×5 k-mesh, light settings) to 2.3 min (4×4×4 k-mesh, spin-polarised, light settings) on 4 vCPUs (Intel Xeon), summing to 31 min.", "r²SCAN+U single point, 20 runs (spin-polarised): from 27 s (20 atoms, 3×3×3 k-mesh) to 86 s (40 atoms, 16 k-points, light settings) on 16 vCPUs, summing to 17 min.", "r²SCAN+U search for the lowest filling of the orbitals, 3 runs (20 atoms, 2×2×2 k-mesh, spin-polarised, light settings): 35 s to 4.8 min each on 4 vCPUs (Intel Xeon), summing to 9.8 min.", "r²SCAN+U relaxation, 8 runs (spin-polarised): from 50 s (20 atoms, 5×5×5 k-mesh, 5 steps) to 5.3 min (20 atoms, 5×5×5 k-mesh, 9 steps) on 16 vCPUs (Intel Xeon), summing to 22 min.", "r²SCAN+U single point with band energies, 3 runs (20 atoms, spin-polarised): from 27 s (3×3×3 k-mesh, bands at 12 k-points) to 70 s (5×5×5 k-mesh, bands at 8 k-points) on 16 vCPUs (Intel Xeon), summing to 2.6 min.", "r²SCAN+U+SOC single point with band energies, 2 runs (20 atoms, 3×3×3 k-mesh): 2.6 min (bands at 12 k-points) and 6.8 min (with a search for the band edges over many further k-points) on 16 vCPUs (Intel Xeon).", "Together these used 16 vCPU-hours."]}}